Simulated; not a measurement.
{"material": "amorphous SiO₂/largely crystalline HfO₂ with an oxide layer of 75% Tb and 25% Pr", "family": "dipole layers between amorphous silica and largely crystalline hafnia", "design": {"dopant": "Pr", "codopant": "Tb", "share": 75}, "added_cations_1e14_per_cm2": {"Pr": 1.81, "Tb": 5.44}, "method": "Learned potentials made this structure. NEP89 quenched the two films, and PET-MAD relaxed them, and then, with every mass set to 25 u, melted the middle of the stack at 5000 K, held it at 3200 K for 4.5 ps, cooled it to 1400 K in 9 ps and then to 100 K, and relaxed it. r²SCAN in our DFT code at 500 eV (PAW, Γ point, dipole correction) then relaxed it for up to 12 steps, towards 0.12 eV/Å. Atoms tagged 0 stayed where the potentials put them, and those tagged 2 moved as one body. The undoped stacks' and crystalline oxides' values were calculated beforehand in our DFT code, with the same PAW files. A threshold shift is the vacuum step of a blank, which is the same stack with a layer of HfO₂, less this stack's. The learned potential is poor for open 4f shells, so it melted La in place of Pr, and only the DFT relaxation tells the two apart. There Pr is trivalent, with its 4f electrons held in the core, so their levels are left out of the gap. The learned potential is poor for open 4f shells, so it melted Y in place of Tb, and only the DFT relaxation tells the two apart. There Tb is trivalent, with its 4f electrons held in the core, so their levels are left out of the gap.", "check_against_measurements": "This method missed its check: for six elements, differences between mean shifts were 0.32 V off, where 0.25 was allowed and predicting no change gives 0.44. That supports a large change's direction, and not its size. The other quantities are unchecked. No measured shift was compared for Pr. No measured shift was compared for Tb.", "limits": "There is no silicon channel, gate metal or fixed charge, and the layer was put at the interface by hand. The potentials have no explicit long-range electrostatics. PET-MAD's energies favour large dipoles more than r²SCAN's do, so it probably exaggerates differences between layers. The slab's free faces can set its gap. The melt's height is fixed by an assumed volume for each oxide, which the added thickness mostly repeats.", "note": "This is one small glass. Its step scatters from glass to glass by 0.6 to 1.2 V, depending on the layer, so only the mean of many is a prediction. A state's shares are as our DFT code divides it among the atoms, and another division would give other shares.", "caution": "Some of these results are doubtful; see the notes after them.", "zero_of_the_shifts": "The blank only adds HfO₂ to HfO₂, which should shift nothing, yet its vacuum step lies 0.26 ± 0.05 V from that of the stack with no layer, for an unknown cause. So the zero of these shifts is unsure by about that much, and those from the blank were mostly more negative than the measured ones.", "threshold_shift_of_all_cells_V": {"mean": -0.464, "standard_error": 0.074, "cells": 128, "mean_from_the_stack_with_no_layer": -0.199}, "r2SCAN": {"vacuum_step_hafnia_less_silica_eV": -0.801, "slab_gap_eV": 4.018, "highest_filled_state_shares": {"Si": 0.0, "O": 0.95, "Hf": 0.05, "Pr": 0.0, "Tb": 0.0}, "lowest_empty_state_shares": {"Si": 0.02, "O": 0.39, "Hf": 0.03, "Pr": 0.49, "Tb": 0.06}, "threshold_shift_V": -1.34, "largest_force_left_eV_per_angstrom": 0.084, "dopants": {"Pr": {"effective_coordination_number": 4.58, "oxygen_bond_angstrom": 2.403, "share_of_its_oxygens_on_Si": 0.67, "share_of_its_oxygens_on_Hf": 0.22}, "Tb": {"effective_coordination_number": 5.59, "oxygen_bond_angstrom": 2.29, "share_of_its_oxygens_on_Si": 0.61, "share_of_its_oxygens_on_Hf": 0.43}}, "Si_O_Si_bridges": 40, "oxygens_on_one_Si": 16, "O_O_bonds": 0}, "structure_from_the_learned_potentials": {"cell_angstrom": [10.5, 10.5, 29.0], "elements": "Si Si O O O Si O Si Si O O Si O O Si O O O O O O Si O O Si Si Si Si O O O Si O O O O Si O Si O O O O O Si O O O Si O O Si O Si O O Si O O O Si O Si O O O O O Si O Si O Hf O Hf O O O O O O O O O Hf Hf Hf Hf O O O O O O O Hf Hf Hf O O O O O Hf Hf O O O O Hf O Hf O O O Hf O Hf Hf O Hf O O Hf O O O O Hf Hf Hf O Hf O O O O O Hf O Hf O O O O O O O Pr O Tb O O Tb Tb Tb Tb O O O Tb Pr O O", "tags": "11010011101110000100101101000010011000100000001101111100010111110011101111111111112121212122211211222122222122221212212212121221212111212111122211111111111111111111", "positions_angstrom": [[6.773, 5.156, 12.653], [5.656, 7.437, 9.43], [6.332, 1.3, 5.127], [4.261, 8.427, 14.676], [5.314, 8.679, 8.335], [4.929, 1.329, 5.981], [4.068, 0.895, 12.35], [8.571, 4.039, 10.498], [0.126, 9.484, 15.066], [9.841, 3.925, 6.855], [7.428, 4.973, 11.19], [10.108, 9.632, 12.294], [1.765, 3.188, 11.189], [1.359, 10.039, 5.374], [8.41, 9.022, 7.322], [3.289, 8.158, 5.554], [5.456, 6.79, 6.351], [10.062, 4.699, 10.517], [3.045, 9.826, 7.567], [9.927, 9.384, 6.893], [4.382, 6.552, 9.946], [8.284, 3.799, 7.316], [4.563, 4.462, 15.221], [9.554, 9.396, 13.806], [10.483, 0.13, 6.019], [7.794, 5.69, 15.339], [7.74, 1.018, 5.902], [6.879, 6.454, 7.045], [4.402, 2.863, 6.061], [0.426, 1.409, 6.889], [0.07, 2.732, 13.591], [3.821, 6.833, 6.334], [3.861, 0.31, 5.291], [5.724, 2.018, 15.333], [8.306, 1.457, 13.961], [8.003, 7.577, 6.717], [0.567, 2.962, 7.281], [3.082, 6.84, 7.812], [0.984, 4.014, 10.085], [7.867, 2.301, 6.888], [8.279, 9.181, 8.914], [9.19, 0.723, 5.148], [6.716, 6.516, 8.664], [3.444, 5.372, 5.707], [4.472, 10.071, 8.34], [1.948, 3.514, 6.706], [2.584, 5.821, 14.294], [4.152, 10.487, 9.862], [2.856, 9.693, 5.937], [7.965, 5.708, 13.675], [8.671, 2.743, 11.511], [3.324, 5.753, 8.971], [6.608, 7.976, 10.637], [9.32, 2.002, 12.847], [8.104, 3.951, 8.908], [0.556, 2.949, 8.899], [3.469, 4.04, 6.657], [9.628, 9.605, 16.333], [7.447, 10.14, 6.684], [10.23, 0.763, 12.086], [5.876, 3.52, 14.806], [4.796, 7.709, 18.124], [2.956, 4.34, 14.864], [7.074, 4.22, 15.658], [3.98, 4.497, 8.162], [5.157, 0.792, 7.515], [1.961, 5.288, 9.68], [6.49, 10.397, 11.026], [4.78, 10.332, 11.364], [7.414, 4.981, 6.62], [7.575, 9.285, 10.401], [8.822, 9.119, 11.418], [7.621, 6.598, 19.752], [0.548, 4.884, 18.191], [7.737, 1.295, 19.724], [5.908, 2.666, 20.252], [0.39, 7.597, 18.185], [9.298, 5.381, 19.935], [5.923, 0.174, 19.738], [9.219, 5.765, 16.061], [2.692, 2.86, 14.285], [9.416, 2.7, 19.893], [2.434, 9.629, 23.864], [7.481, 5.12, 18.213], [2.432, 2.945, 22.338], [2.474, 3.895, 18.464], [5.932, 8.194, 22.344], [9.47, 9.188, 18.468], [4.182, 6.791, 21.858], [4.202, 2.61, 18.213], [9.434, 9.625, 23.869], [7.682, 9.313, 22.051], [2.432, 1.569, 23.811], [9.426, 7.924, 20.222], [4.245, 5.154, 18.044], [4.184, 0.28, 23.436], [2.412, 8.988, 18.429], [9.151, 3.954, 18.259], [2.433, 6.82, 23.814], [0.683, 9.312, 22.048], [0.685, 6.792, 21.857], [7.335, 2.552, 18.133], [0.682, 4.063, 22.046], [5.932, 2.946, 22.339], [7.684, 0.278, 23.437], [2.43, 4.378, 23.865], [7.681, 6.793, 21.858], [5.866, 5.37, 20.096], [4.181, 1.542, 21.855], [7.683, 5.529, 23.437], [0.685, 1.541, 21.853], [9.433, 2.945, 22.338], [2.429, 5.414, 19.846], [5.934, 4.374, 23.868], [2.504, 0.119, 20.022], [4.182, 5.529, 23.439], [7.684, 1.541, 21.854], [6.111, 9.259, 18.278], [0.683, 5.528, 23.436], [9.433, 6.816, 23.811], [0.815, 1.206, 19.671], [4.183, 4.063, 22.05], [2.598, 7.62, 16.947], [9.433, 8.195, 22.342], [0.816, 10.154, 18.249], [4.186, 9.315, 22.047], [9.433, 1.565, 23.807], [2.528, 7.912, 20.103], [2.434, 8.196, 22.341], [4.149, 1.226, 19.721], [0.684, 0.28, 23.434], [5.965, 7.958, 20.245], [4.246, 6.554, 19.746], [2.097, 4.319, 16.273], [5.932, 9.623, 23.873], [7.727, 7.976, 18.252], [9.433, 4.376, 23.866], [2.442, 2.704, 20.197], [5.848, 3.914, 18.663], [9.505, 0.163, 19.946], [0.531, 6.365, 19.782], [5.934, 1.563, 23.806], [7.683, 4.063, 22.048], [5.93, 6.814, 23.813], [1.009, 8.125, 14.855], [9.407, 2.682, 16.665], [6.128, 9.943, 16.279], [1.195, 0.264, 14.945], [6.379, 8.211, 13.476], [3.987, 10.26, 17.939], [7.772, 1.19, 16.109], [6.173, 3.743, 13.232], [4.478, 8.88, 12.051], [4.478, 6.717, 16.217], [0.761, 2.339, 15.743], [1.934, 1.673, 12.544], [2.67, 7.881, 13.23], [6.648, 6.844, 15.55], [7.875, 0.018, 18.103], [5.631, 6.285, 12.738], [0.823, 6.415, 16.301], [4.187, 0.21, 15.618], [1.299, 2.255, 17.972], [1.087, 9.034, 12.117]]}, "structure_after_r2SCAN": {"cell_angstrom": [10.5, 10.5, 29.0], "elements": "Si Si O O O Si O Si Si O O Si O O Si O O O O O O Si O O Si Si Si Si O O O Si O O O O Si O Si O O O O O Si O O O Si O O Si O Si O O Si O O O Si O Si O O O O O Si O Si O Hf O Hf O O O O O O O O O Hf Hf Hf Hf O O O O O O O Hf Hf Hf O O O O O Hf Hf O O O O Hf O Hf O O O Hf O Hf Hf O Hf O O Hf O O O O Hf Hf Hf O Hf O O O O O Hf O Hf O O O O O O O Pr O Tb O O Tb Tb Tb Tb O O O Tb Pr O O", "tags": "11010011101110000100101101000010011000100000001101111100010111110011101111111111112121212122211211222122222122221212212212121221212111212111122211111111111111111111", "positions_angstrom": [[6.874, 5.287, 12.544], [5.676, 7.444, 9.448], [6.332, 1.3, 5.127], [4.4, 8.532, 14.456], [5.314, 8.679, 8.335], [4.929, 1.329, 5.981], [4.238, 0.78, 12.453], [8.623, 4.122, 10.448], [0.38, 9.597, 14.831], [9.841, 3.925, 6.855], [7.521, 5.124, 11.084], [10.237, 9.683, 12.091], [1.852, 3.188, 11.112], [1.359, 10.039, 5.374], [8.41, 9.022, 7.322], [3.289, 8.158, 5.554], [5.456, 6.79, 6.351], [10.122, 4.757, 10.484], [3.045, 9.826, 7.567], [9.927, 9.384, 6.893], [4.405, 6.545, 9.945], [8.284, 3.799, 7.316], [4.691, 4.524, 14.978], [9.768, 9.493, 13.626], [10.483, 0.13, 6.019], [7.955, 5.813, 15.186], [7.74, 1.018, 5.902], [6.879, 6.454, 7.045], [4.402, 2.863, 6.061], [0.426, 1.409, 6.889], [0.175, 2.676, 13.414], [3.821, 6.833, 6.334], [3.861, 0.31, 5.291], [5.905, 2.125, 15.154], [8.369, 1.428, 13.711], [8.003, 7.577, 6.717], [0.567, 2.962, 7.281], [3.082, 6.84, 7.812], [1.021, 4.026, 10.06], [7.867, 2.301, 6.888], [8.279, 9.181, 8.914], [9.19, 0.723, 5.148], [6.716, 6.516, 8.664], [3.444, 5.372, 5.707], [4.472, 10.071, 8.34], [1.948, 3.514, 6.706], [2.701, 5.848, 14.012], [4.2, 10.582, 9.851], [2.856, 9.693, 5.937], [8.099, 5.84, 13.524], [8.71, 2.804, 11.397], [3.344, 5.758, 8.969], [6.682, 7.955, 10.63], [9.405, 2.005, 12.652], [8.104, 3.951, 8.908], [0.556, 2.949, 8.899], [3.469, 4.04, 6.657], [9.9, 9.871, 16.085], [7.447, 10.14, 6.684], [10.279, 0.801, 11.809], [6.028, 3.619, 14.624], [5.003, 7.843, 17.838], [3.103, 4.381, 14.585], [7.171, 4.373, 15.505], [3.98, 4.497, 8.162], [5.157, 0.792, 7.515], [1.972, 5.314, 9.655], [6.57, 10.385, 11.014], [4.874, 10.32, 11.318], [7.414, 4.981, 6.62], [7.631, 9.262, 10.392], [8.9, 9.078, 11.362], [7.86, 6.726, 19.464], [0.796, 4.996, 17.936], [7.968, 1.408, 19.444], [6.16, 2.778, 19.959], [0.571, 7.696, 17.869], [9.545, 5.512, 19.655], [6.143, 0.285, 19.392], [9.394, 5.837, 15.868], [2.852, 2.892, 14.028], [9.654, 2.815, 19.623], [2.689, 9.754, 23.569], [7.724, 5.245, 17.959], [2.686, 3.07, 22.043], [2.714, 4.01, 18.212], [6.186, 8.319, 22.049], [9.711, 9.31, 18.197], [4.437, 6.916, 21.563], [4.439, 2.737, 17.937], [9.688, 9.75, 23.574], [7.936, 9.438, 21.756], [2.686, 1.694, 23.516], [9.678, 8.053, 19.934], [4.474, 5.269, 17.77], [4.439, 0.405, 23.14], [2.681, 9.1, 18.124], [9.392, 4.076, 17.999], [2.687, 6.944, 23.518], [0.937, 9.438, 21.753], [0.94, 6.917, 21.562], [7.583, 2.672, 17.866], [0.937, 4.188, 21.75], [6.187, 3.071, 22.043], [7.938, 0.404, 23.142], [2.685, 4.503, 23.57], [7.935, 6.918, 21.562], [6.099, 5.489, 19.809], [4.436, 1.667, 21.559], [7.937, 5.654, 23.142], [0.939, 1.666, 21.558], [9.687, 3.07, 22.043], [2.675, 5.533, 19.574], [6.188, 4.499, 23.572], [2.778, 0.227, 19.727], [4.437, 5.654, 23.144], [7.938, 1.666, 21.559], [6.346, 9.371, 17.917], [0.938, 5.654, 23.141], [9.688, 6.941, 23.516], [1.066, 1.296, 19.415], [4.437, 4.188, 21.755], [2.798, 7.64, 16.717], [9.687, 8.32, 22.047], [1.075, 10.251, 17.992], [4.44, 9.44, 21.752], [9.687, 1.69, 23.512], [2.761, 8.032, 19.806], [2.688, 8.32, 22.046], [4.399, 1.348, 19.429], [0.938, 0.405, 23.139], [6.212, 8.074, 19.944], [4.486, 6.678, 19.461], [2.273, 4.359, 16.006], [6.186, 9.748, 23.577], [7.971, 8.098, 17.959], [9.688, 4.501, 23.57], [2.69, 2.818, 19.917], [6.093, 4.037, 18.38], [9.742, 0.282, 19.666], [0.775, 6.497, 19.489], [6.188, 1.688, 23.51], [7.938, 4.188, 21.753], [6.184, 6.939, 23.518], [1.206, 8.211, 14.645], [9.614, 2.834, 16.376], [6.395, 9.982, 15.898], [1.51, 0.321, 14.633], [6.522, 8.329, 13.423], [4.198, 10.388, 17.564], [7.976, 1.287, 15.873], [6.36, 3.822, 13.062], [4.556, 8.819, 11.818], [4.65, 6.769, 15.966], [0.983, 2.372, 15.554], [2.017, 1.574, 12.397], [2.823, 7.908, 12.988], [6.863, 7.009, 15.415], [8.102, 0.123, 17.83], [5.7, 6.36, 12.721], [1.023, 6.448, 16.032], [4.381, 0.334, 15.232], [1.509, 2.365, 17.739], [1.242, 9.161, 11.886]]}, "notes_on_the_results": {"known_limit": "Where our DFT code holds a lanthanide's 4f shell in the core, it uses pslibrary's PAW files with an added f projector. That projector was set by agreement with VASP, so a repeat in VASP isn't wholly independent. "}, "run_times": ["melt and quench of 2 cells with the learned potential PET-MAD, 64 runs (164 atoms): 2,642 to 5,636 s each on 4 vCPUs (AMD EPYC, Intel Xeon).", "r²SCAN relaxation in our DFT code, 128 runs (164 atoms): 145 to 1,518 s each on 16 vCPUs (AMD EPYC, Intel Xeon).", "HSE06 single point in our DFT code, 4 runs (164 atoms): 459 to 726 s each on 16 vCPUs (AMD EPYC)."]}